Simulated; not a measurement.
{"formula": "Ca2TiSnSi2O10", "space_group": "P-1", "property": "refractive index and optical absorption", "method": {"name": "r²SCAN by independent particles, moved to HSE06's gap, without excitons, local fields, phonons or spin–orbit coupling", "program": "dft", "known_error": "In our tests on 54 crystals with direct gaps over 1.2 eV, it missed the refractive index measured below the gap by 3% on average, while Abbe numbers were about a quarter too high, and absorption near the edge was often only half the measured."}, "notes": ["The onsets share the error of HSE06's gap. In our tests on 35 oxides of early transition metals to which it gave over 4 eV, HSE06's gap was always wider than the measured one, mostly an edge of absorption, by 1.0 eV on average.", "Coordinates of k are in the reciprocal axes of the conventional cell.", "The remaining notes are on the crystal's structure and ground state.", "In a wide-gap oxide of Ti, V, Nb, Ta, Mo or W, the gap in r²SCAN is typically 0 to 15% below the measured edge of absorption, by our tests."], "structure": {"cell": {"a": 5.462, "b": 5.534, "c": 7.132, "alpha": 104.47, "beta": 103.35, "gamma": 106.02}, "sites": [["Ca", "2i", 0.3334, 0.6666, 0.2245], ["Ti", "1a", 0, 0, 0], ["Sn", "1b", 0, 0, 0.5], ["Si", "2i", 0.3211, 0.6837, 0.7513], ["O", "2i", 0.0799, 0.9243, 0.2405], ["O", "2i", 0.1001, 0.6843, 0.8735], ["O", "2i", 0.2682, 0.3871, 0.5994], ["O", "2i", 0.3222, 0.8879, 0.6206], ["O", "2i", 0.386, 0.2418, 0.0783]], "relaxed_in": "r²SCAN", "starting_structure": "a calculated one from the Materials Project"}, "values": {"refractive_index_at_long_wavelengths": 1.83, "electronic_permittivity": 3.33, "refractive_index_at_589_nm": 1.86, "refractive_index_at_589_nm_by_polarisation": {"at 36° from b": 1.81, "at 15° from a": 1.84, "at 28° from c": 1.91}, "birefringence_at_long_wavelengths": 0.092, "birefringence_at_589_nm": 0.102, "abbe_number": 39, "onset_of_direct_absorption_at_1_per_μm_eV": 5.23, "onset_above_band_gap_eV": 0.19, "onset_of_direct_absorption_at_10_per_μm_eV": 5.49, "direct_absorption_at_589_nm_per_μm": 0, "efficiency_of_an_ideal_solar_cell_0.5_μm_thick_by_direct_absorption_percent": 0.0}, "ground_state": {"method": "r²SCAN", "program": "dft", "energy_above_hull_meV_per_atom": 1, "magnetic_order": "none"}, "notes_on_the_results": {"notes": ["Every transition is moved up by 1.36 eV, which makes the least direct gap 5.06 eV, as in HSE06. That is also its band gap, to within 0.02 eV.", "The transition across r²SCAN's least direct gap, at the zone-boundary point k = (0, 0.5, −0.5), is forbidden or nearly so: its Kane energy 2|p|²/m is under 0.01 eV. The first transition at that point whose mean Kane energy is 1 eV or more lies 0.71 eV higher.", "Some polarisation reaches 1 per μm at 5.19 eV, and at 5.46 eV all of them do, a spread of 0.26 eV. The first polarisation lies at 38° from a and the last at 29° from c, 64° apart. In between, the strongest absorption falls back to 1.8 per μm, at 5.31 eV.", "Up to 12 eV, the mean ε₂, smoothed, has peaks of 3.5 at 6.1 eV, 2.6 at 8.2 eV and 3.4 at 11.0 eV."]}, "run_times": {"this_property": ["HSE06 single point with band energies (16 atoms, 36 k-points, bands at 8 k-points): 34 s on 16 vCPUs (AMD EPYC).", "r²SCAN single point with independent-particle optics, 2 runs (16 atoms, 100 k-points): 30 s (1 k-point for the optics, 42 empty bands) and 8.7 min (59 empty bands) on 4 vCPUs (AMD EPYC).", "Together these used 46 vCPU-minutes."]}}